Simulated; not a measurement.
{"film": "amorphous GeSe₂", "gas": "Xe", "method": "Plane-wave PAW DFT in VASP 6.6.1, at Γ, in fixed periodic cells with one neutral molecule or atom of the gas. The learned potential PET-MAD-S 1.6, with D3, proposed the sites and paths, and chose the optimiser's steps. Any structure here was then relaxed on r²SCAN+rVV10's own forces, with a cutoff of 400 eV and VASP's standard PAW datasets for most non-metals. Those settings also gave the vibrations, and leave multiple bonds such as N₂'s about 1% too long. Energies are single points at those structures, with more accurate datasets and a cutoff of 600 eV, in r²SCAN+rVV10, rev-vdW-DF2, PBE0-D3(BJ) and r²SCAN. The last lacks long-range dispersion, and any of them may prefer another site or path than the first's. Spin is assumed to be absent. Energies have no zero-point or thermal term, unless they say so.", "cells": "The film is modelled by 6 periodic cells, with no surface, which were chosen from 10 for a low energy and a wide gap. First a learned NEP potential quenched them from the melt at a median of about 0.5 K/ps under 0.3 GPa, and the learned PET-MAD-S 1.6 annealed those. r²SCAN, in an earlier build of our DFT code, then aged each by keeping whichever of over 100 local disturbances lowered it, and r²SCAN+rVV10 relaxed it to zero stress. This case tried 5 of them, with their atoms relaxed again in VASP.", "check_against_measurements": "This case has no verdict of its own. r²SCAN+rVV10's medians, with zero-point energy, were compared with measurements by marks that were set beforehand. Plain, melt-quenched amorphous SiO₂ passes, against silica glass. For He, Ne, H₂, O₂, Ar and N₂ the barriers to diffusion are off by 0.11 eV (14%) on average, and the permeabilities, at 200 to 1,000 °C, by a factor of 5. With Kr too, the permeabilities' activation energies are off by 0.16 eV (19%). Ar's barriers are too high, and O₂'s and N₂'s too low. SiO₂ of ordinary density that was built by bond switching is too open: its permeabilities are about 30 times too high, and their activation energies just miss their mark of 25%. A looser set of four barriers to diffusion, whose real films may differ from these cells, is off by 44%, and misses its mark of 35%. He's in amorphous ZrSiO₄ is within 1%, and water's is too low by under 10% in SiO₂ and by about a quarter in porous SiCOH, but H₂'s in hydrogenated carbon is six times too high. Against membranes that probably have pores or defects, with no mark, the activation energies of He and H₂ in SiC:H are six to eight times too high, and in the most methylated SiCOH, He's is about 20% too high and CO₂'s a third of the measured one. So a deposited film may pass a gas far more easily than these cells do.", "known_errors": "These are of the barrier to permeation in r²SCAN+rVV10, with percentages of the values' mean size. A case's cells scatter by 0.42 eV (37%) on average, as a standard deviation, so a median of five is itself rough. In cells of 22 films, nearly all of light elements, eight k-points or single points in a second code (our DFT code) each moved it by under 0.01 eV (under 1%) on average. Relaxing at the final settings moved it by 0.02 eV (1%), mostly through one cell that fell by a fifth. In the learned potential, eight copies of the cell with one molecule lowered it by 0.04 eV (3%) on average, and by up to 0.12 eV, in the 20 that converged. A harder search from another seed gave the same value, to 0.03 eV, in 24 of 28 cells, a lower one in two, a higher one in one, and no path in one. ", "film_alone": {"atoms_in_a_cell": {"Ge": 34, "Se": 68}, "density_g_per_cm3": 4.17, "median_gap_at_Γ_eV": {"r²SCAN+rVV10": 1.17, "rev-vdW-DF2": 0.94, "PBE0-D3(BJ)": 2.36, "r²SCAN": 1.17}}, "definitions": "A cell's path is the lowest that was found on which the gas can go on without end, in any one direction, through the periodic film. A window is a narrow place between two voids, and a top is a maximum of the energy along a path. The barrier to permeation is the highest top's energy minus the free gas's, and is negative where the whole path lies below that. The barrier to diffusion is that top's energy minus the cell's lowest site's, for a gas that has come to equilibrium among the sites. The gas has to stay whole, with no new covalent bond, though it may bind to a metal's ion, and H₂O, NH₃, HF and H₂ to any cation. Nothing here includes pinholes, cracks, grain boundaries, pores wider than a cell or transport after a reaction, any of which can carry far more in a real film. The potential searched the windows, dropping any hop in which the gas reacts, and it alone shows that a path joins up. DFT converged those of its tops that could be the highest, and their rivals, and then relaxed to both sides of the highest. A ring is a loop of the film's bonds at that top. The gas is followed in straight lines from the top to the minima on both sides, and may cross the smallest ring well before or after the top, which counts only if that ring is still whole. A larger ring is also named if one was found around the gas at the top. A top's lowest vibration is taken for the one along the path, and is left out. The gas's vibrations are harmonic, with the film held. One whose force constant is negative or under 0.05 eV/Å² is listed as soft, and is raised to that wherever it's used. The film's strain energy is that of its atoms as they stand, with the gas taken away, minus the relaxed film's. Two of the film's atoms count as bonded up to 0.33 Å beyond their covalent radii's sum, but not a metal to a metal, Si or Ge, nor two cations that only share an edge. A bond is listed as broken or made only if their distance also changes by more than 0.5 Å.", "cells_with_a_value": 5, "doubts": ["Some of these results are doubtful; see the notes after them."], "median_barrier_to_permeation_eV": {"r²SCAN+rVV10": 1.24, "rev-vdW-DF2": 1.21, "PBE0-D3(BJ)": 1.07, "r²SCAN": 1.61}, "methods_with_dispersion_agree_on_that": {"on_the_sign": true, "spread_eV": 0.17, "as_a_percent_of_r²SCAN+rVV10's": 14}, "median_barrier_to_diffusion_eV": {"r²SCAN+rVV10": 1.33, "rev-vdW-DF2": 1.3, "PBE0-D3(BJ)": 1.29, "r²SCAN": 1.33}, "r²SCAN+rVV10's_medians_with_the_gas's_zero-point_energy_eV": {"permeation": 1.25, "diffusion": 1.33}, "rough_permeability": {"about": "By transition-state theory at each cell's highest top alone: (kT/h) × (q_top/q_gas) × exp(−E/kT) × L²/(3V) ÷ RT. E is the barrier to permeation with no zero-point energy, L the path's repeat and V the cell's volume. q_top is the partition function of the gas's vibrations there, less the lowest, and q_gas the free ideal gas's in a unit volume, both from the bottoms of their wells. Every method takes r²SCAN+rVV10's vibrations. For a dilute gas, the flux through a film is this times the difference in pressure, divided by the thickness. It leaves out other paths and tops, tunnelling, the film's own motion and any change in the film on heating. It's therefore uncertain by a power of ten at best, and by many where the barrier is high, the film is cold or the cells differ.", "median_log10_of_mol_per_m_s_Pa": {"25 °C": {"r²SCAN+rVV10": -35.4, "rev-vdW-DF2": -34.9, "PBE0-D3(BJ)": -32.4, "r²SCAN": -41.6}, "200 °C": {"r²SCAN+rVV10": -27.5, "rev-vdW-DF2": -27.2, "PBE0-D3(BJ)": -25.7, "r²SCAN": -31.5}, "400 °C": {"r²SCAN+rVV10": -23.5, "rev-vdW-DF2": -23.3, "PBE0-D3(BJ)": -22.2, "r²SCAN": -26.3}}, "r²SCAN+rVV10's_in_each_cell": {"25 °C": [-42.6, -36.7, -30.4, -35.4, -29.7], "200 °C": [-32.1, -28.5, -24.4, -27.5, -24.0], "400 °C": [-26.8, -24.3, -21.4, -23.5, -21.1]}}, "by_cell": {"cell 1": {"search": "The potential tried 85 windows and relaxed 50 hops among 46 sites, in 31,392 force calls. The path repeats after 14.9 Å. DFT was run at 2 of its 5 tops, and at 9 of rival paths.", "highest_top": {"energy_above_the_free_gas_eV": {"r²SCAN+rVV10": 1.66, "rev-vdW-DF2": 1.51, "PBE0-D3(BJ)": 1.43, "r²SCAN": 2.02}, "r²SCAN+rVV10": {"it_is": "the highest of a few structures that were relaxed across the path, as no saddle converged near the proposed one", "zero-point_energy_above_the_free_gas's_eV": 0.01, "gas's_wavenumbers_per_cm": [60, 100], "nearest_contacts_Å": "Xe···Se 3.33, Xe···Se 3.39, Xe···Se 3.50, Xe···Se 3.53, Xe···Se 3.72, Xe···Ge 3.87", "gas's_Bader_charge": 0.0, "from_its_centre_to_the_untouched_film's_nearest_atom_Å": 2.23, "film's_largest_move_Å": "Se 1.59", "film's_strain_energy_eV": 1.42, "film's_bonds_changed": "none", "film's_atoms_within_4_Å_of_that_centre": "Se -2.25 0.86 2.30; Se 1.49 0.12 -3.04; Se 1.47 2.31 2.18; Se 1.64 -3.13 -0.07; Se -2.38 2.72 -0.89; Ge -0.57 -3.74 0.84; Se -2.43 -3.00 -0.45"}}, "barrier_to_diffusion_eV": {"r²SCAN+rVV10": 1.81, "rev-vdW-DF2": 1.68, "PBE0-D3(BJ)": 1.71, "r²SCAN": 1.82}}, "cell 2": {"search": "The potential tried 73 windows and relaxed 25 hops among 34 sites, in 18,890 force calls. The path repeats after 14.8 Å. DFT was run at 2 of its 7 tops, and at 3 of rival paths.", "highest_top": {"energy_above_the_free_gas_eV": {"r²SCAN+rVV10": 1.3, "rev-vdW-DF2": 1.27, "PBE0-D3(BJ)": 1.07, "r²SCAN": 1.66}, "r²SCAN+rVV10": {"it_is": "the highest of a few structures that were relaxed across the path, as no saddle converged near the proposed one", "zero-point_energy_above_the_free_gas's_eV": 0.01, "gas's_wavenumbers_per_cm": [70, 110], "nearest_contacts_Å": "Xe···Se 3.16, Xe···Se 3.38, Xe···Se 3.47, Xe···Se 3.56, Xe···Ge 3.59, Xe···Ge 3.66", "gas's_Bader_charge": 0.01, "from_its_centre_to_the_untouched_film's_nearest_atom_Å": 2.5, "film's_largest_move_Å": "Se 1.13", "film's_strain_energy_eV": 0.96, "film's_bonds_changed": "none", "film's_atoms_within_4_Å_of_that_centre": "Se -1.90 0.58 2.46; Se 2.32 -0.06 -2.46; Se -1.36 -2.31 -2.20; Se 1.85 1.84 2.42; Ge -0.44 2.45 2.59; Ge 0.56 -1.41 -3.33; Se -0.16 -3.86 -0.81"}}, "barrier_to_diffusion_eV": {"r²SCAN+rVV10": 1.57, "rev-vdW-DF2": 1.53, "PBE0-D3(BJ)": 1.46, "r²SCAN": 1.6}, "the_step_across_that_top_in_r²SCAN+rVV10": {"gas's_move_Å": 5.7, "film's_largest_move_Å": 1.3, "smallest_ring_found_that_the_gas_passes_through": "our search found none, but can miss a large one", "top_above_the_minima_on_its_two_sides,_at_the_relaxations'_settings_eV": [0.47, 1.55]}}, "cell 3": {"search": "The potential tried 73 windows and relaxed 26 hops among 22 sites, in 18,930 force calls. The path repeats after 14.5 Å. DFT was run at 2 of its 2 tops, and at 0 of rival paths.", "highest_top": {"energy_above_the_free_gas_eV": {"r²SCAN+rVV10": 0.94, "rev-vdW-DF2": 0.73, "PBE0-D3(BJ)": 0.81, "r²SCAN": 1.29}, "r²SCAN+rVV10": {"it_is": "the highest of a few structures that were relaxed across the path, as no saddle converged near the proposed one", "zero-point_energy_above_the_free_gas's_eV": 0.01, "gas's_wavenumbers_per_cm": [60, 90], "nearest_contacts_Å": "Xe···Se 3.50, Xe···Se 3.56, Xe···Se 3.60, Xe···Se 3.63, Xe···Se 3.79, Xe···Ge 3.92", "gas's_Bader_charge": 0.0, "from_its_centre_to_the_untouched_film's_nearest_atom_Å": 2.17, "film's_largest_move_Å": "Se 1.81", "film's_strain_energy_eV": 0.93, "film's_bonds_changed": "none", "film's_atoms_within_4_Å_of_that_centre": "Se -2.09 1.42 2.43; Se 1.17 0.64 -3.30; Se 1.34 -3.04 -1.40; Se 1.10 -1.15 3.26; Se -0.99 3.61 -0.58; Ge -0.54 0.65 3.83; Se -1.93 -2.54 2.32"}}, "barrier_to_diffusion_eV": {"r²SCAN+rVV10": 1.24, "rev-vdW-DF2": 1.05, "PBE0-D3(BJ)": 1.21, "r²SCAN": 1.27}, "the_step_across_that_top_in_r²SCAN+rVV10": {"gas's_move_Å": 7.0, "film's_largest_move_Å": 0.7, "smallest_ring_found_that_the_gas_passes_through": "Ge₁₁Se₁₁", "top_above_the_minima_on_its_two_sides,_at_the_relaxations'_settings_eV": [1.24, 0.94]}}, "cell 4": {"search": "The potential tried 72 windows and relaxed 31 hops among 42 sites, in 18,860 force calls. The path repeats after 19.5 Å. DFT was run at 2 of its 8 tops, and at 2 of rival paths.", "highest_top": {"energy_above_the_free_gas_eV": {"r²SCAN+rVV10": 1.24, "rev-vdW-DF2": 1.21, "PBE0-D3(BJ)": 1.07, "r²SCAN": 1.61}, "r²SCAN+rVV10": {"it_is": "the highest of a few structures that were relaxed across the path, as no saddle converged near the proposed one", "zero-point_energy_above_the_free_gas's_eV": 0.01, "gas's_wavenumbers_per_cm": [70, 110], "nearest_contacts_Å": "Xe···Se 3.29, Xe···Se 3.38, Xe···Se 3.40, Xe···Se 3.49, Xe···Se 3.53, Xe···Se 3.78", "gas's_Bader_charge": 0.02, "from_its_centre_to_the_untouched_film's_nearest_atom_Å": 2.04, "film's_largest_move_Å": "Se 1.36", "film's_strain_energy_eV": 0.94, "film's_bonds_changed": "none", "film's_atoms_within_4_Å_of_that_centre": "Se 1.40 0.09 2.97; Se 0.56 0.46 -3.30; Se -2.52 -0.07 2.28; Se 2.65 0.46 -2.22; Se 1.66 3.11 0.22; Se -3.41 -0.40 -1.60; Ge 0.10 -1.91 -3.34; Ge 1.62 2.43 2.52; Se -0.53 -3.30 2.06; Se -1.15 -3.32 -1.84"}}, "barrier_to_diffusion_eV": {"r²SCAN+rVV10": 1.33, "rev-vdW-DF2": 1.3, "PBE0-D3(BJ)": 1.29, "r²SCAN": 1.33}, "the_step_across_that_top_in_r²SCAN+rVV10": {"gas's_move_Å": 9.4, "film's_largest_move_Å": 1.2, "smallest_ring_found_that_the_gas_passes_through": "Ge₁₃Se₁₃", "top_above_the_minima_on_its_two_sides,_at_the_relaxations'_settings_eV": [1.34, 1.17]}}, "cell 5": {"search": "The potential tried 71 windows and relaxed 14 hops among 19 sites, in 9,245 force calls. The path repeats after 14.8 Å. DFT was run at 2 of its 7 tops, and at 3 of rival paths.", "highest_top": {"energy_above_the_free_gas_eV": {"r²SCAN+rVV10": 0.89, "rev-vdW-DF2": 0.67, "PBE0-D3(BJ)": 0.75, "r²SCAN": 1.25}, "r²SCAN+rVV10": {"it_is": "the highest of a few structures that were relaxed across the path, as no saddle converged near the proposed one", "zero-point_energy_above_the_free_gas's_eV": 0.01, "gas's_wavenumbers_per_cm": [70, 90], "nearest_contacts_Å": "Xe···Se 3.20, Xe···Se 3.43, Xe···Se 3.48, Xe···Se 3.71, Xe···Ge 3.83, Xe···Se 3.83", "gas's_Bader_charge": 0.02, "from_its_centre_to_the_untouched_film's_nearest_atom_Å": 2.48, "film's_largest_move_Å": "Se 1.34", "film's_strain_energy_eV": 0.75, "film's_bonds_changed": "none", "film's_atoms_within_4_Å_of_that_centre": "Se 0.24 2.25 -2.26; Se -1.79 -2.84 0.72; Se 2.61 -1.31 1.89; Se 0.58 1.34 3.41; Ge 2.50 1.52 -2.47; Se -3.68 0.25 -1.02; Se -2.67 0.32 2.77"}}, "barrier_to_diffusion_eV": {"r²SCAN+rVV10": 1.06, "rev-vdW-DF2": 0.86, "PBE0-D3(BJ)": 1.03, "r²SCAN": 1.07}, "the_step_across_that_top_in_r²SCAN+rVV10": {"gas's_move_Å": 6.3, "film's_largest_move_Å": 0.7, "smallest_ring_found_that_the_gas_passes_through": "Ge₁₀Se₁₀", "top_above_the_minima_on_its_two_sides,_at_the_relaxations'_settings_eV": [1.06, 0.96]}}}, "notes_on_the_results": {"doubts": ["The relaxations from the two sides of cell 1's highest top ended in about the same place, so DFT hasn't shown what it joins.", "At cell 1's highest top, the film has settled 0.18 eV below its first form, even with the gas taken out, so that energy counts from the settled film.", "At cell 1's lowest site, the film has settled 0.18 eV below its first form, even with the gas taken out, so that energy counts from the settled film."]}, "run_times": ["r²SCAN+rVV10 relaxation and vibrations of the free gas, in VASP (1 atoms): 48 s on 16 vCPUs (AMD EPYC).", "single points in r²SCAN+rVV10, then rev-vdW-DF2, then r²SCAN, then PBE0-D3(BJ), in VASP, 18 runs (1 to 103 atoms): 169 to 10,126 s each on 16 vCPUs (AMD EPYC, Intel Xeon).", "r²SCAN+rVV10 relaxation of the film alone, in VASP, 12 runs (102 atoms): 829 to 4,793 s each on 16 vCPUs (AMD EPYC, Intel Xeon).", "the search for sites and paths with the learned potential PET-MAD-S 1.6, 5 runs (103 atoms): 1,072 to 4,041 s each on 16 vCPUs (AMD EPYC).", "r²SCAN+rVV10 relaxation of the gas at a site, in VASP, 20 runs (103 atoms): 458 to 1,717 s each on 16 vCPUs (AMD EPYC, Intel Xeon).", "r²SCAN+rVV10 search for the saddle at a top, in VASP, 27 runs (103 atoms): 965 to 12,971 s each on 16 vCPUs (AMD EPYC, Intel Xeon).", "r²SCAN+rVV10 relaxations from both sides of the highest top, in VASP, 5 runs (103 atoms): 5,758 to 8,426 s each on 16 vCPUs (AMD EPYC, Intel Xeon).", "single points in r²SCAN+rVV10, in VASP, 10 runs (102 atoms): 677 to 1,355 s each on 16 vCPUs (AMD EPYC, Intel Xeon).", "r²SCAN+rVV10 vibrations of the gas in the held film, in VASP, 10 runs (103 atoms): 1,190 to 2,537 s each on 16 vCPUs (AMD EPYC, Intel Xeon)."]}